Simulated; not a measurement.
{"formula": "NaAmNb4O12", "space_group": "I4/mmm", "property": "Bader charges", "method": {"name": "r²SCAN, with Bader's analysis of the density", "program": "our DFT code", "known_error": "In our tests on over 100 crystals, our DFT code's and VASP's mean charges of an element differed by 0.01 e in the median, and by about 0.3 e at most, in perchlorates, where our DFT code's match a calculation with all the electrons."}, "notes": ["Sites are numbered by element in the order of the structure's list, and are given only where an element's atoms differ by 0.05 e or more.", "A Bader charge is not an oxidation state: in a salt it's usually smaller, and in an alloy it also counts how the atoms share the space.", "Our own script averages the atoms' charges, and gives any maximum of the density on a bond between two like atoms of a non-metal or metalloid to those atoms.", "The values leave out spin–orbit coupling.", "The remaining notes are on the crystal's structure and ground state.", "Nearly all the compounds of Am from which the hull is built are copies of like elements' compounds, so a missing competing phase is likelier than usual.", "A partly filled 5f shell has several states in r²SCAN, and a calculation can end in one that is up to 0.1 eV per atom above the lowest, with another gap and another ranking of the magnetic orders. In our tests against measurement, r²SCAN bound trivalent americium too weakly, by about 0.8 eV for each Am atom, and tetravalent by 0.4. So it can make americium divalent where it really isn't.", "The ground state's moments on americium are the spins alone, without the orbital moments that spin–orbit coupling brings. In trivalent americium, the usual kind, the orbital moment cancels the spin, so americium may really have no moment.", "r²SCAN puts the filled 5f levels of americium too high and the empty ones too low, so the real gap may be much wider than r²SCAN's, as it was by 1.5 to 2 eV in our tests of three dioxides.", "The ground state's two gaps alone don't show whether spin–orbit coupling has inverted the bands.", "With spin–orbit coupling a gap in r²SCAN is usually too narrow, unless the bands are inverted, so it needn't be nearer the real one than the gap without.", "r²SCAN can choose the wrong magnetic order, or give one to a crystal that really has none."], "caution": "The crystal's structure or ground state is in some doubt; see the notes after the results.", "structure": {"cell": {"a": 5.545, "c": 15.774}, "sites": [["Na", "2a", 0, 0, 0], ["Am", "2b", 0, 0, 0.5], ["Nb", "8g", 0, 0.5, 0.1285], ["O", "4c", 0, 0.5, 0], ["O", "4d", 0, 0.5, 0.25], ["O", "16m", 0.243, 0.243, 0.3868]], "relaxed_in": "r²SCAN", "starting_structure": "a guess, made by putting other elements into another crystal's structure, with its cell estimated from like compounds, by learned potentials and a fit to DFT's volumes"}, "values": {"mean_charges_e": {"Na": 0.91, "Am": 2.16, "Nb": 2.93, "O": -1.23}, "charges_of_unlike_sites_e": {"O1": -1.29, "O2": -1.16, "O3": -1.24}, "mean_basin_volumes_Å3": {"Na": 8.4, "Am": 16.7, "Nb": 9.0, "O": 14.6}}, "ground_state": {"method": "r²SCAN", "program": "our DFT code", "energy_above_hull_meV_per_atom": 58, "magnetic_order": "ferromagnetic", "kind_of_order_is_decided_in_this_method": false}, "notes_on_the_results": {"notes": ["The basins leave out 3% of the cell, where the density is under 0.001 electrons per bohr³.", "The remaining notes are on the crystal's structure and ground state.", "The magnetic order is undecided, since the lowest states are too close to rank with confidence.", "The gap depends on the order: in r²SCAN and on the same k-points, another state, with opposed spins and no net moment, has a gap that is 0.07 eV wider."]}, "run_times": {"this_property": ["Our DFT code, r²SCAN single point with Bader charges (18 atoms, 288 k-points, spin-polarised): 14 s on 16 vCPUs (AMD EPYC)."]}}